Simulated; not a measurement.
{"formula": "InSeF", "space_group": "C2/m", "property": "large polarons", "method": {"name": "r²SCAN+rVV10, by Fröhlich's model and Feynman's solution of it, from the band masses, the Born charges and the vibrations at Γ, with the response to a field in r²SCAN", "program": "dft", "known_error": "In our tests on six simple semiconductors and halides, the electrons' coupling lay within 20% of the value that follows from measurements in five (listed by Devreese, arXiv:cond-mat/0004497) and was half of it in CuCl (whose measured phonon we took from memory), and holes, edges of d or f bands and compounds of Pb, Bi or Po weren't tested."}, "notes": ["Spin–orbit coupling is left out. Where an edge is made of the levels of In or Se, other than s levels, it can change that carrier's mass severalfold, and the other values change with the mass.", "Masses are in electron masses, at the polar phonons' energy from each band edge, and α is the Fröhlich coupling. The model leaves out short-range forces, which can trap a carrier whatever its α.", "Here k is in the reciprocal vectors of the cell that is given.", "The remaining notes are on the crystal's structure and ground state.", "The gap in r²SCAN+rVV10 is typically 20 to 30% too narrow, by our tests."], "caution": "Some of these results are doubtful; see the notes after them.", "structure": {"cell": {"a": 12.078, "b": 3.847, "c": 5.948, "beta": 113.59}, "sites": [["In", "4i", 0.227, 0, 0.2445], ["Se", "4i", 0.4064, 0, 0.6829], ["F", "4i", 0.1838, 0, 0.8629]], "relaxed_in": "r²SCAN+rVV10", "starting_structure": "a calculated one from the Alexandria database"}, "values": {"electron_frohlich_coupling": 1.24, "electron_polaron_binding_meV": 36, "electron_polaron_mass_m_e": 0.31, "hole_frohlich_coupling": 2.45, "hole_polaron_binding_meV": 79, "hole_polaron_mass_m_e": 1.6, "mean_longitudinal_polar_phonon_meV": 29}, "ground_state": {"method": "r²SCAN+rVV10", "program": "dft", "energy_above_hull_meV_per_atom": 38, "magnetic_order": "none"}, "notes_on_the_results": {"notes": ["ε∞ is 5.00 and ε₀ is 12.8, and 1/ε∞ − 1/ε₀, as a mean over directions, is 0.113. The longitudinal polar modes that screen most lie between 14 and 53 meV. One mean stands for them only roughly.", "Electrons, at Γ: the conductivity mass is 0.25, and α uses ⟨√m⟩² = 0.24. Summed over the polar modes, α is 1.24, and with a mean phonon of 29 meV the length √(ħ/2mω) is 23.3 Å. The polaron is bound by 36.4 meV, and its mass is 0.31.", "Holes, at the zone-boundary point k = (1, 0, 0): the conductivity mass is 0.69, and α uses ⟨√m⟩² = 1.1. Summed over the polar modes, α is 2.45, and with a mean phonon of 31 meV the length √(ħ/2mω) is 10.6 Å. The polaron is bound by 78.9 meV, and its mass is 1.6. With the band's anisotropy, the coupling adds to the polaron's mass, to first order, as α = 4.13 would in a round band. By direction and band, the masses run from about 0.27 to 9.2 or more, so one mass stands for them only roughly.", "Each band within 0.12 eV of an edge is calculated out to 0.4 Å⁻¹ from it, and interpolated smoothly between the calculated directions. The conductivity mass is from the carriers' mean squared speed in those bands, by Boltzmann's weights. Their kT is set to two fifths of the phonons' energy, so that a parabolic band's current would be carried at that energy.", "For the coupling and the range of masses, a band is taken as a parabola in each direction, which understates α and the polaron's mass where it flattens further out. Where it doesn't reach the phonons' energy, the parabola is fitted where it comes nearest to that, and is rough. In the coupling, a split-off band counts by its Boltzmann factor at 300 K, or is left out if it's over 0.04 eV away and flat in some direction. A polaron's mass is the conductivity mass times the factor that Feynman's whole solution gives for the ellipsoid that best fits its band.", "With so narrow a calculated gap, ε∞ and a light band's mass can be far off, and the polarons' values with them.", "The remaining notes are on the crystal's structure and ground state.", "The crystal's relaxation began in space group P-1 with 6 atoms in the primitive cell, and ended within 0.03 Å of the higher symmetry of space group C2/m."]}, "run_times": {"this_property": ["r²SCAN+rVV10 finite-difference Γ-point phonons with their ground state (6 atoms, 140 k-points): 64 s on 16 vCPUs (Intel Xeon).", "r²SCAN DFPT permittivity and Born charges with their ground state (6 atoms, 140 k-points, further k-points of its own for the field's response): 60 s on 16 vCPUs (Intel Xeon).", "r²SCAN+rVV10 single point with band energies, 2 runs (6 atoms, 80 k-points, bands at 189 k-points): 7 to 8 s each on 16 vCPUs (Intel Xeon).", "r²SCAN+rVV10 single point with band energies, 3 runs (6 atoms, 80 k-points): from 13 s to 16 s (both of those: bands at 15 k-points) on 4 vCPUs (Intel Xeon), summing to 45 s.", "r²SCAN+rVV10 single point with band energies, 4 runs (6 atoms, 80 k-points, bands at 15 k-points): 6 to 19 s each on 4 vCPUs (Intel Xeon), summing to 49 s.", "Together these used 43 vCPU-minutes."]}}